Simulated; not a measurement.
{"formula": "Ba3MgTa2O9", "space_group": "P-3m1", "property": "point defect", "of": {"defect": "interstitial H"}, "method": {"name": "r²SCAN supercell at one k-point, searched from several starting structures in PBEsol, relaxed in VASP, given its energies by single points in our DFT code, corrected for its size, and set against HSE06's band edges", "program": "VASP 6.6.1 for the supercells' structures, with our DFT code for their energies, our DFT code for the band edges and the permittivity, and pydefect 0.10.1 for the correction", "known_error": "Hydrogen's levels were 0.07 eV from measured ones on average in eight semiconductors, though in wide gaps it came out deep where a shallow state is also seen; formation energies were 0.5 eV off for Schottky and Frenkel pairs, nearly all in halides, and a like calculation of neutral oxygen vacancies was 0.8 eV off. All those tests but the oxygen vacancies' had VASP's energies for the supercells, and not our DFT code's. The cells weren't relaxed again in our DFT code, which would usually change the energies only slightly."}, "notes": ["Charges from +1 to −1 were calculated, in a supercell of 90 atoms whose images lie 10.0 Å apart. There, at one mean-value k-point, away from Γ, VASP relaxed twelve defect structures with PBEsol, and then, with r²SCAN, the best at each charge that the defect held. A relaxation stops, often at its first step in the second functional, once it is predicted to gain under 4 meV more in the first or 8 meV in the second, and that gain is counted. One that runs out of steps may have up to 50 meV left. The size correction (after Kumagai and Oba) uses a static permittivity of 23 to 30 by axis.", "Only its likeliest places were calculated, so a lower one may have been missed. Only the nearest neighbours are listed, so longer bonds may be left out. In such a compound of Ta, HSE06's gap may be too wide as well as too narrow, and the levels' depths err with it. The edges' error also passes into the formation energies of charged states, and of those with a shallow or localised carrier.", "The remaining notes are on the crystal's structure and ground state.", "In a wide-gap oxide of Ti, V, Nb, Ta, Mo or W, the gap in r²SCAN is typically 0 to 15% below the measured edge of absorption, by our tests."], "values": {"host_band_gap_eV": 4.86, "stable_charges": [1, -1], "transition_levels": [{"charges": "+1/-1", "above_valence_band_eV": 4.2, "below_conduction_band_eV": 0.66}], "formation_energy_with_fermi_level_at_valence_band_top_eV": {"+1": -1.69, "-1": 6.71}, "formation_energy_with_fermi_level_in_mid_gap_eV": 0.74, "growth_for_these_energies": {"favours_the_defect": "most", "chemical_potentials_from_elements_at_0_K_eV": {"H": -0.71}, "in_equilibrium_with": ["H₂ gas at 1000 K and 1 bar"]}}, "structure": {"cell": {"a": 5.781, "c": 7.103}, "sites": [["Ba", "1a", 0, 0, 0], ["Ba", "2d", "1/3", "2/3", 0.3363], ["Mg", "1b", 0, 0, 0.5], ["Ta", "2d", "1/3", "2/3", 0.823], ["O", "3e", 0.5, 0, 0], ["O", "6i", 0.1719, 0.8281, 0.6752]], "relaxed_in": "r²SCAN", "starting_structure": "a measured one from the Crystallography Open Database"}, "ground_state": {"method": "r²SCAN", "program": "our DFT code", "energy_above_hull_meV_per_atom": 0, "magnetic_order": "none"}, "notes_on_the_results": {"notes": ["Aligned by the mean electrostatic potential, HSE06's valence-band top lies 0.75 eV below r²SCAN's, and its conduction-band bottom 0.28 eV above r²SCAN's, whose gap is 3.83 eV with the supercell's settings. These values leave out spin–orbit coupling, which narrows the ground state's gap by 0.09 eV. Unless it is said below, a deep level stays put while those edges move, so its depth changes by that edge's shift.", "The formation energies and levels are from single points in our DFT code with r²SCAN, at the same k-point, on the structures that VASP relaxed: the perfect cell's and the defect's at charges of +1, 0 and −1, and also as the trapped electron distorts it. The elements' energies are our DFT code's too, as the chemical potentials are. The structures, the spins, the orbitals that decide which states count and the relaxation that follows a capture are VASP's. So are r²SCAN's own gap and band edges above.", "The level (+1/−1) takes more than one electron at once (negative U), and there the charge 0 lies 0.16 eV higher with its electron self-trapped (and its self-interaction taken out).", "At a charge of +1, it has 1 O at 0.99 Å. At a charge of −1, it has 1 Ta at 1.77 Å, 2 O at 1.99 Å and 2 Ba at 2.35 to 2.44 Å.", "The following capture's numbers are only for information, and aren't settled, since one of its two states is never stable. At a charge of 0 the defect can capture a hole from the valence-band top, which frees 4.36 eV. The atoms then move, by 1.7 amu^½ Å in mass-weighted distance, and give 0.89 eV to phonons, so the emission peaks at 3.47 eV. Of that relaxation, 0.33 eV is the correction for the cell's size, mostly for the ions' polarisation beyond it. The motion and its forces are only those within the cell. By the forces that set off that motion, the phonons' mean energy is 78 meV, and so the Huang–Rhys factor is 11. That makes the band 0.62 eV wide at half its height in the cold, and 0.65 eV at 300 K. The two states' parabolas cross 3.4 eV up, which is the classical barrier to capture without light. Any error in HSE06's gap passes into these energies. This capture is at the level (+1/0), 4.36 eV above the valence-band top and 0.50 eV below the conduction-band bottom. That isn't among the levels above, since the state at a charge of 0 misses being stable by 0.16 eV where it comes nearest. In that state the electron traps itself. 66% of its orbital is on one Ta, with 7% on one O nearby. The Ta's 6 bonds to O, of 1.92 to 2.16 Å, change by between −0.01 and +0.11 Å.", "With the Fermi level at the valence-band top, the formation energy is 2.67 eV at a charge of 0. By these runs that charge is never stable.", "H₂ is taken as no richer than at 1000 K and 1 bar, and all else is at 0 K. Steam and hydrogen's other gaseous compounds are counted only as solids at 0 K, so in a crystal that hydrogen reduces easily the true formation energy is higher. With the Fermi level less than 1.69 eV above the valence-band top its energy is below zero, so it would form until it had pushed the Fermi level back."]}, "run_times": {"this_property": ["Our DFT code, r²SCAN single point (15 atoms, 4×4×4 k-mesh): 9 s on 4 vCPUs (AMD EPYC).", "Our DFT code, HSE06 single point with band energies (15 atoms, 36 k-points, bands at 1 k-point): 26 s on 16 vCPUs (AMD EPYC).", "Our DFT code, r²SCAN single point with band energies (15 atoms, 100 k-points, bands at 4 k-points): 12 s on 4 vCPUs (AMD EPYC).", "Our DFT code, r²SCAN DFPT Γ-point phonons, permittivity and Born charges with their ground state (15 atoms, 4×4×4 k-mesh, further k-points of its own for the field's response): 30 s on 16 vCPUs (AMD EPYC).", "pydefect, finite-size charge corrections, 16 runs: 2 to 4 s each on 4 vCPUs, summing to 44 s.", "Our DFT code, r²SCAN single point, 5 runs (1 k-point): from 18 s (90 atoms) to 75 s (91 atoms, spin-polarised) on 4 vCPUs (Intel Xeon), summing to 3.7 min.", "Our DFT code, r²SCAN single point with band energies (15 atoms, 100 k-points, bands at 16 k-points): 11 s on 4 vCPUs (Intel Xeon).", "Its runs, timed or not, include those on the perfect crystal, and any on an element, but not those behind its hull of competing phases."]}}